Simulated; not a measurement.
{"formula": "Ti4Zn3Sn", "space_group": "Pmma", "property": "magnetic ground state among collinear orders", "method": {"name": "r²SCAN", "program": "dft", "known_error": "On metals with no moment on V to Ni or in an f shell in our tests, it told rightly whether a magnet has a net moment or is an antiferromagnet in 4 of 7, gave moments to 7 of 18 that have no magnetic order, and made weak magnets' moments several times too large. Its competing phases and elements may have used any of our builds. Put on one zero, their energies agreed within 0.13 meV per atom in nine of ten, but about one magnetic run in fifty ended in another state."}, "notes": ["The moments are spins alone, and a site's is that within a sphere whose radius is about 0.4 of its atom's shortest bond.", "A label such as Ti1 counts that element's sites, in the structure's order.", "The values with spin–orbit coupling rest on a further run, with no atom moved and the spins started along c. All the others leave it out.", "r²SCAN can give a metal moments that are too large, or that the real one lacks, and can choose the wrong order."], "caution": "Some of these results are doubtful; see the notes after them.", "structure": {"cell": {"a": 9.246, "b": 5.743, "c": 4.926}, "sites": [["Ti", "4g", 0, 0.237, 0], ["Ti", "4k", 0.25, 0.2375, 0.3259], ["Zn", "2c", 0, 0, 0.5], ["Zn", "2e", 0.25, 0, 0.825], ["Zn", "2f", 0.25, 0.5, 0.845], ["Sn", "2d", 0, 0.5, 0.5]], "relaxed_in": "r²SCAN", "starting_structure": "a calculated one from the Alexandria database"}, "values": {"magnetic_order": "antiferromagnetic", "kind_of_order_is_decided_in_this_method": true, "net_moment_μB_per_formula_unit": 0.0, "site_moments_μB": {"Ti1": [0.76, -0.76], "Ti2": [0.78, -0.78]}, "with_spin_orbit": {"sizes_of_spin_moments_μB": {"Ti": 0.77}}, "without_it_on_the_same_k_points": {"sizes_of_spin_moments_μB": {"Ti": 0.77}}, "list_of_orders": [{"order": "the ground state's order (spins opposed in none of the Ti1–Ti1 pairs at 2.76 Å, all of the Ti2–Ti2 pairs at 3.00 Å, none of the Ti1–Ti2 pairs at 3.95 Å, all at 3.99 Å and none of the Ti1–Ti1 pairs at 4.62 Å)", "energy_meV_per_magnetic_atom": -13.7}, {"order": "spins opposed in none of the Ti1–Ti1 pairs at 2.76 Å, all of the Ti2–Ti2 pairs at 3.00 Å, none of the Ti1–Ti2 pairs at 3.95 Å, none at 3.99 Å and none of the Ti1–Ti1 pairs at 4.62 Å", "energy_meV_per_magnetic_atom": -12.0}, {"order": "spins opposed in none of the Ti1–Ti1 pairs at 2.76 Å, all of the Ti2–Ti2 pairs at 3.00 Å, none of the Ti1–Ti2 pairs at 3.95 Å, all at 3.99 Å and half of the Ti1–Ti1 pairs at 4.62 Å (0.7 μB on only 3/4 of the Ti)", "energy_meV_per_magnetic_atom": -2.5}, {"order": "spins opposed in all of the Ti1–Ti1 pairs at 2.76 Å, all of the Ti2–Ti2 pairs at 3.00 Å, all of the Ti1–Ti2 pairs at 3.95 Å, none at 3.99 Å and none of the Ti1–Ti1 pairs at 4.62 Å", "energy_meV_per_magnetic_atom": -1.4}, {"order": "parallel spins (0.8 μB on only half of the Ti)", "energy_meV_per_magnetic_atom": 0}]}, "ground_state": {"method": "r²SCAN", "program": "dft", "energy_above_hull_meV_per_atom": 52}, "notes_on_the_results": {"notes": ["By their coarse meshes of k-points, the list's energies can be several meV off.", "Spins are parallel out to 2.81 Å, and opposed in all of the Ti2–Ti2 pairs at 3.02 Å and in all of the Ti1–Ti1 pairs at 3.02 Å.", "This is the lowest state found from 27 collinear starts. The list's distances and energies, per Ti, are from rougher runs with fewer k-points, on the structure relaxed from parallel spins. With the two compared states relaxed and with the full k-points, this state lies 16.6 meV per Ti below parallel spins. The list leaves out further states, from −1.4 up."]}}